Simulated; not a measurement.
{"formula": "C4H6Cl4Cu4N4", "space_group": "P2_1/c", "property": "effective masses", "method": {"name": "r²SCAN+rVV10 without spin–orbit coupling or phonons, as the bare bands' conductivity masses, averaged over each edge's carriers at 300 K", "program": "The DFT code and BoltzTraP2 26.3.1"}, "notes": ["A carrier's mass is the harmonic mean over directions.", "The distance to the next band is the least at one k-point, among the states within 0.1 eV of the edge.", "Coordinates of k are in the reciprocal axes of the conventional cell.", "The remaining notes are on the crystal's structure and ground state.", "r²SCAN binds monovalent Cu in halides too weakly against divalent Cu and the metal, by 0.3 to 0.5 eV for each Cu atom in our tests against measurement. So it makes the real CuCl, CuBr and CuI unstable, and halides with less Cu too stable.", "r²SCAN+rVV10 puts Cu's and Ag's filled d levels too high, so such a compound's gap is typically 0.6 to 1.1 eV too narrow, and can close."], "caution": "Some of these results are doubtful; see the notes after them.", "values": {"electron_mass_mₑ": 7.2, "electron_masses_by_direction_mₑ": {"at 6° from [101]": 5.2, "at 26° from a": 8.4, "along b": 9.6}, "electron_density_of_states_mass_mₑ": 8.0, "effective_density_of_conduction_states_at_300_K_per_cm3": 5.6e+20, "conduction_bottom_at": "near k = (0, 0.3, 0)", "distance_to_the_next_conduction_band_eV": 0.0, "hole_mass_mₑ": 4.5, "hole_masses_by_direction_mₑ": {"at 5° from c": 3.9, "at 5° from the normal to the bc plane": 4.8, "along b": 5.1}, "hole_density_of_states_mass_mₑ": 4.6, "effective_density_of_valence_states_at_300_K_per_cm3": 2.4e+20, "valence_top_at": "zone-boundary point k = (0.5, 0, 0)", "distance_to_the_next_valence_band_eV": 0.0}, "structure": {"cell": {"a": 6.801, "b": 6.106, "c": 13.474, "beta": 97.95}, "sites": [["Cu", "4e", 0.1032, 0.0949, 0.3389], ["Cu", "4e", 0.1721, 0.1468, 0.0493], ["C", "4e", 0.3987, 0.7083, 0.3417], ["C", "4e", 0.4566, 0.6339, 0.9241], ["N", "4e", 0.3384, 0.0389, 0.4308], ["N", "4e", 0.3815, 0.1763, 0.5103], ["H", "4e", 0.2579, 0.632, 0.3527], ["H", "4e", 0.375, 0.7101, 0.7689], ["H", "4e", 0.511, 0.5811, 0.3412], ["Cl", "4e", 0.1176, 0.1946, 0.7024], ["Cl", "4e", 0.1259, 0.7168, 0.5681]], "relaxed_in": "r²SCAN+rVV10", "starting_structure": "a measured one from the Crystallography Open Database"}, "ground_state": {"method": "r²SCAN+rVV10", "program": "dft", "energy_above_hull_meV_per_atom": 222, "magnetic_order": "none"}, "notes_on_the_results": {"notes": ["The gap of these bands, 0.48 eV, is well under HSE06's with spin–orbit coupling, 1.24, so their edges may be other states than the real ones, or have other shapes."], "on_the_method": {"known_error": "We have no test on bands as narrow as its electrons' and holes', whose masses depend strongly on the functional, and whose real carriers often hop as small polarons."}}, "run_times": {"this_property": ["r²SCAN+rVV10 single point with band energies, 5 runs (44 atoms, 50 k-points): from 31 s (bands at 33 k-points) to 77 s (bands at 320 k-points) on 16 vCPUs (AMD EPYC), summing to 4.8 min.", "BoltzTraP2, band interpolation and Boltzmann transport (44 atoms, 10 bands, 381 irreducible k-points): 5 s on 4 vCPUs (AMD EPYC).", "Together these used 77 vCPU-minutes."]}}